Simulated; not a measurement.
{"formula": "Ba2MgIr", "space_group": "R3m", "property": "relaxed structure and formation energy", "method": {"name": "r²SCAN+rVV10", "program": "dft", "known_error": "On layered crystals in our tests, it missed measured formation enthalpies by 0.08 eV per atom and volumes by 1.9% on average. Its competing phases and elements may have used any of our builds. Put on one zero, their energies agreed within 0.13 meV per atom in nine of ten, but about one magnetic run in fifty ended in another state."}, "notes": ["A learned potential took the relaxation's first steps, and DFT finished it. No distortion of lower symmetry was looked for, except any that an order of spins or orbitals brings, so the crystal may be unstable against one.", "In our tests the cohesive energies of 22 transition metals missed by 0.4 eV per atom on average, and a compound carries its elements' errors in proportion.", "The states at the Fermi level are averaged over about 0.1 eV.", "A label such as Ba1 counts that element's sites, in the structure's order.", "The formation energy is relative to bcc Ba, hcp Mg and fcc Ir.", "Our list of phases has no other structure of this formula, so none was compared."], "values": {"formation_energy_eV_per_atom": -0.162, "energy_above_hull_meV_per_atom": 75, "cohesive_energy_eV_per_atom": 3.63, "band_gap_eV": 0.0, "states_at_fermi_level_per_eV_per_atom": 0.44, "unenhanced_sommerfeld_coefficient_mJ_per_K2_per_mol_of_atoms": 1.05, "density_g_per_cm3": 5.34, "volume_Å3_per_atom": 38.16, "magnetic_order": "antiferromagnetic", "kind_of_order_is_decided_in_this_method": true, "net_moment_μB_per_formula_unit": 0.0, "dimensions_of_bonding": 2, "is_polar": true, "nearest_neighbours_Å": {"Mg–Ir": 2.64, "Ba–Ir": 3.38, "Ba–Mg": 3.39}, "neighbours": {"Ba1": "3 Mg at 3.39 Å and 3 Ir at 3.39 Å", "Ba2": "3 Ir at 3.38 Å and 3 Mg at 3.39 Å", "Mg": "3 Ir at 2.64 Å and 6 Ba at 3.39 Å", "Ir": "3 Mg at 2.64 Å and 6 Ba (3 at 3.38 and 3 at 3.39 Å)"}, "lowest_mixture_of_other_formulas": [{"formula": "Ba6Ir", "space_group": "Pnma", "share_of_atoms": 0.446, "formation_energy_eV_per_atom": -0.159, "structure_is_from": "Alexandria"}, {"formula": "Mg3Ir", "space_group": "P6_3cm", "share_of_atoms": 0.333, "formation_energy_eV_per_atom": -0.312, "structure_is_from": "the Materials Project"}, {"formula": "Ba8Ir7", "space_group": "P-6m2", "share_of_atoms": 0.221, "formation_energy_eV_per_atom": -0.282, "structure_is_from": "our own calculations"}], "energy_above_that_mixture_meV_per_atom": 75}, "structure": {"cell": {"a": 4.573, "c": 25.28}, "sites": [["Ba", "3a", 0, 0, 0], ["Ba", "3a", 0, 0, 0.1678], ["Mg", "3a", 0, 0, 0.4172], ["Ir", "3a", 0, 0, 0.751]], "relaxed_in": "r²SCAN+rVV10", "before_relaxation": {"source": "a calculated one from the Alexandria database", "space_group": "R3m", "cell": {"a": 4.64, "c": 25.77}, "sites": [["Ba", "3a", 0, 0, 0], ["Ba", "3a", 0, 0, 0.1641], ["Mg", "3a", 0, 0, 0.4153], ["Ir", "3a", 0, 0, 0.7489]]}}, "notes_on_the_results": {"notes": ["The hull is built from a list of measured and predicted phases of these elements, in the same method. Most of those were relaxed by a learned potential and then loosely by DFT, which in a few left the potential's cell as it was. Unlike the crystal, the competing phases and elements weren't searched for opposed orders of spins that no one atom holds, which could lower some of them.", "The strongest bonds, judged by their lengths, form layers, and the shortest contact between those is Ba–Ba at 4.95 Å.", "Each spin is spread over several atoms or lies between them. The spin density's absolute value adds up to 0.87 μB per formula unit, and the moments within atomic spheres, without their signs, to 0.09. The state that counts as parallel spins has a net moment of 0.53 μB per formula unit. DFT often gives a metal weak moments that the real one lacks, so this one's may not be real.", "Its bands and formation energy have no values with spin–orbit coupling, since the run with it ended with other moments than the run without, which may or may not be the coupling's doing. Those runs have no gap, with the coupling or without it."]}, "run_times": {"relaxation_and_ground_state": ["The learned potential PET-MAD, first guess at the structure, which DFT may not use (4 atoms): 11 s on 4 vCPUs (AMD EPYC).", "r²SCAN+rVV10 single point, 7 runs: from 7 s (4 atoms, 256 k-points, light settings) to 29 s (8 atoms, 128 k-points, spin-polarised, light settings) on 4 vCPUs (AMD EPYC), summing to 1.9 min.", "r²SCAN+rVV10 single point, 2 runs (8 atoms, 128 k-points, spin-polarised, light settings): 15 to 16 s each on 16 vCPUs (AMD EPYC).", "r²SCAN+rVV10 relaxation, 3 runs (4 atoms): from 19 s (256 k-points, spin-polarised, 6 steps) to 31 s (1,728 k-points, spin-polarised, 3 steps) on 16 vCPUs (AMD EPYC), summing to 70 s.", "r²SCAN+rVV10 relaxation (4 atoms, 256 k-points, 6 steps): 20 s on 4 vCPUs (AMD EPYC).", "r²SCAN+rVV10 single point, 12 runs (spin-polarised): from 30 s (8 atoms, 64 k-points, light settings) to 5.6 min (8 atoms, 968 k-points) on 4 vCPUs (Intel Xeon), summing to 18 min.", "r²SCAN+rVV10 single point, 2 runs (8 atoms, 968 k-points, spin-polarised): 1.9 to 5.7 min each on 16 vCPUs (Intel Xeon).", "r²SCAN+rVV10 relaxation (8 atoms, 968 k-points, spin-polarised, 5 steps): 97 s on 16 vCPUs (Intel Xeon).", "r²SCAN+rVV10 single point with band energies (8 atoms, 968 k-points, bands at 88 k-points, spin-polarised): 6.1 min on 4 vCPUs (Intel Xeon).", "r²SCAN+rVV10 single point with density of states (8 atoms, 100 k-points, 800-point k-mesh for the density of states, spin-polarised): 3.0 min on 4 vCPUs (Intel Xeon).", "r²SCAN+rVV10 single point with density of states (8 atoms, 100 k-points, 800-point k-mesh for the density of states, spin-polarised): 1.8 min on 16 vCPUs (Intel Xeon).", "r²SCAN+rVV10+SOC single point with density of states (8 atoms, 100 k-points, 800-point k-mesh for the density of states): 14 min on 4 vCPUs (Intel Xeon).", "Together these used 6.3 vCPU-hours."]}}